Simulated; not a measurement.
{"material": "amorphous Hf₈₀Ta₂₀ oxide", "nominal_atomic_percent": {"Hf": 25.81, "O": 67.74, "Ta": 6.45}, "how_its_cells_were_made": "The learned potential PET-MAD-S 1.6 cooled 6 melts of about 98 atoms (starting temperature 4300 to 4500 K) at 94 to 99 K/ps, with its pressure corrected to DFT's, to 45% of their starting temperature, and then to 300 K in a few ps. VASP, in r²SCAN+rVV10 without spin, then relaxed each glass's atoms and volume at 0 K. Springs kept the hot anions from pairing. So fast a quench leaves more disorder than a real glass has, and the composition may really crystallise or unmix.", "cell": "Number 6 of 6. One cell's values scatter about the glass's.", "atoms_in_the_cell": {"Hf": 26, "O": 67, "Ta": 6}, "structure": {"method": "A learned potential's quench, last relaxed in r²SCAN+rVV10 by our DFT code.", "cubic_cell_side_angstrom": 10.837, "positions_angstrom": {"Hf": [[4.73, 4.17, 4.59], [5.7, 4.92, 9.8], [8.22, 2.71, 10.29], [8.08, 9.96, 6.8], [3.27, 7.56, 8.47], [7.44, 5.2, 1.85], [0.13, 3.93, 0.32], [3.09, 1.09, 9.73], [4.17, 9.11, 3.47], [10.79, 7.7, 10.6], [0.88, 9.82, 8.14], [7.11, 1.27, 3.79], [2.66, 6.26, 1.13], [7.23, 7.77, 9.75], [7.77, 8.53, 2.6], [0.2, 5.93, 7.91], [0.5, 2.35, 7.94], [2.03, 7.17, 5.22], [6.47, 0.05, 0.75], [3.18, 4.3, 7.8], [3.71, 9.16, 0.28], [5.19, 10.01, 8.3], [5.85, 7.51, 5.65], [1.69, 3.65, 3.56], [10.02, 1.5, 4.75], [5.47, 2.12, 6.91]], "O": [[3.63, 3.09, 3.05], [9.34, 8.12, 3.94], [0.21, 10.34, 2.05], [3.98, 7.45, 4.71], [9.99, 2.18, 6.54], [6.56, 6.26, 8.3], [4.99, 8.2, 9.68], [9.28, 5.19, 7.75], [7.15, 9.47, 8.63], [6.99, 1.22, 10.08], [1.83, 9.0, 6.34], [8.32, 5.52, 5.44], [0.7, 6.8, 3.74], [6.07, 8.93, 4.15], [7.14, 8.94, 0.59], [5.03, 3.53, 8.41], [8.68, 2.35, 3.53], [8.32, 0.34, 5.15], [6.86, 6.17, 0.16], [3.95, 2.25, 0.26], [1.28, 1.74, 4.31], [1.46, 0.65, 6.84], [2.78, 5.07, 4.45], [1.1, 4.21, 7.37], [5.75, 5.46, 5.83], [7.21, 3.16, 6.73], [1.97, 8.96, 3.8], [3.61, 10.74, 4.57], [0.07, 6.63, 6.06], [9.89, 10.06, 7.5], [2.37, 2.88, 8.96], [10.18, 3.03, 9.45], [4.17, 0.96, 8.01], [4.73, 8.37, 7.11], [5.98, 4.28, 2.97], [4.84, 9.99, 1.8], [2.59, 7.51, 10.44], [9.15, 7.32, 9.58], [2.58, 6.26, 7.02], [9.39, 1.07, 0.29], [0.96, 7.76, 8.56], [9.18, 5.66, 2.73], [5.99, 1.64, 2.04], [0.61, 5.64, 10.16], [2.38, 10.65, 0.41], [3.81, 3.26, 6.2], [0.97, 2.19, 0.9], [9.08, 3.98, 0.86], [4.86, 10.68, 10.25], [6.5, 3.66, 0.5], [3.91, 5.71, 9.08], [3.71, 7.73, 1.92], [6.82, 6.85, 2.76], [5.67, 2.3, 4.84], [4.24, 4.93, 0.78], [2.99, 9.64, 8.86], [6.31, 0.24, 6.89], [10.82, 10.37, 4.54], [9.55, 8.27, 1.47], [7.6, 8.17, 6.26], [7.47, 4.07, 9.05], [1.0, 0.81, 9.29], [0.11, 9.6, 10.15], [1.05, 7.6, 1.51], [7.56, 10.57, 2.54], [10.77, 4.15, 4.42], [1.43, 4.68, 1.82]], "Ta": [[4.84, 3.16, 1.56], [9.88, 5.83, 4.44], [0.08, 8.6, 2.92], [0.28, 0.44, 0.44], [1.8, 10.65, 5.12], [7.54, 4.92, 7.17]]}}, "density": {"method": "The volume that VASP's r²SCAN+rVV10 gave after the learned potential's quench.", "known_error": "It was 4% from the measured density (root mean square) in 45 oxide glasses and dense films.", "g_per_cm3": 8.87}, "thermal_conductivity": {"method": "Calculated by the harmonic theory of Allen and Feldman, in r²SCAN+rVV10 without spin, by our plane-wave PAW DFT code. That relaxed the cell's atoms again at its volume, to 0.003 eV/Å, and found its force constants by perturbation theory, at 500 eV and Γ. They were interpolated to 4×4×4 wavevectors, with the long-ranged forces of the Born charges. A mode's diffusivity sums its couplings to the others by the heat flux, and we gave that sum's delta function a Gaussian's standard deviation of 1.1 meV, which is four spacings of the lower half of the modes. The modes have Bose–Einstein statistics, and the structure is frozen at every temperature. Anharmonicity, the long free paths of sound waves, any electrons' heat and a film's interfaces are left out.", "known_error": "It usually reads low, and it failed its check on films. For about 55 bulk oxide glasses at room temperature, it gave a median 0.8 of the measured value, and 0.65 to 1.1 for eight in ten. About a quarter of those were measured as diffusivities, which we multiplied by our own heat capacities. For 19 oxide and nitride films the median was 0.8 too, but that range was 0.5 to 1.6, and it predicted the changes between one laboratory's films no better than assuming none. In–Zn and In–Ga–Zn oxides read 0.45 to 0.75, and no oxide of Hf or Zr could be checked. Other temperatures are nearly unchecked, and the cold values can be much lower still, as Si₃N₄'s was at 100 K.", "at_300_k_w_per_m_k": 0.74, "along_x_y_and_z_at_300_k_w_per_m_k": [0.701, 0.794, 0.725], "by_temperature_w_per_m_k": {"100 K": 0.368, "150 K": 0.5, "200 K": 0.604, "250 K": 0.682, "300 K": 0.74, "400 K": 0.814, "500 K": 0.857, "600 K": 0.882}}, "dielectric_response": {"method": "Perturbation theory in r²SCAN+rVV10 by our DFT code, on a shifted 2×2×2 mesh, with the ions' part from the harmonic modes at Γ. One soft mode can dominate that part in a cell.", "known_error": "These weren't themselves checked against measurements. In 356 oxide cells both constants were a median 2% above those of a method in VASP, whose static constant erred by about 25% against measured oxides. That one was 1.6 to 1.8 times too high for five of nine films with much La or Zr, and only 0.4 to 0.6 of the four highest measured constants, those of Nb₂O₅, SrTa₂O₆, LaLuO₃ and a bismuth borate.", "electronic_dielectric_constant": 4.28, "static_dielectric_constant": 17.7, "mean_born_charges_e": {"Hf": 4.99, "O": -2.48, "Ta": 6.05}}, "run_times": ["r²SCAN+rVV10 relaxation, perturbation theory with a field and Allen–Feldman sums in our DFT code (99 atoms): 811 s on 16 vCPUs (AMD EPYC)."]}